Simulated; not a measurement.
{"formula": "MgTe", "space_group": "F-43m", "property": "dielectric response", "method": {"name": "r²SCAN perturbation theory for the field, and r²SCAN+rVV10 finite displacements for the vibrations, at 0 K", "program": "dft", "known_error": "In our tests against measurements, in r²SCAN, electronic permittivities of main-group and closed-shell compounds were typically 4% too high (65 crystals), and static ones under 20 were 4% off (85, mostly measured at room temperature)."}, "notes": ["The indices and the reflectance, at normal incidence, hold well below the gap and above the vibrations, and the polarisability is by Clausius and Mossotti's relation.", "The listed frequencies are harmonic, at Γ and transverse, with each degenerate set given once. Stability away from Γ wasn't calculated.", "The static permittivity is for a cell that keeps its shape, so it leaves out any part from a piezoelectric strain.", "The values leave out spin–orbit coupling.", "The remaining notes are on the crystal's structure and ground state.", "The gap in r²SCAN+rVV10 is typically 20 to 30% too narrow, by our tests.", "With spin–orbit coupling a gap in r²SCAN+rVV10 is usually too narrow, so it needn't be nearer the real one than the gap without."], "structure": {"cell": {"a": 6.441}, "sites": [["Mg", "4a", 0, 0, 0], ["Te", "4c", 0.25, 0.25, 0.25]], "relaxed_in": "r²SCAN+rVV10", "starting_structure": "a calculated one from the Open Quantum Materials Database"}, "values": {"static_permittivity": 7.2, "electronic_permittivity": 4.96, "ionic_permittivity": 2.24, "refractive_index": 2.23, "principal_refractive_indices": [2.227, 2.227, 2.227], "birefringence": 0.0, "reflectance_below_the_gap": 0.145, "electronic_polarisability_Å3_per_formula_unit": 9.08, "static_permittivity_tensor": [[7.2, 0, 0], [0, 7.2, 0], [0, 0, 7.2]], "electronic_permittivity_tensor": [[4.96, 0, 0], [0, 4.96, 0], [0, 0, 4.96]], "born_charges_e": [{"site": "Mg", "mean": 1.91}, {"site": "Te", "mean": -1.91}], "infrared_active_frequencies_cm-1": [242], "permittivity_that_each_adds": [2.24], "other_optical_frequencies_cm-1": [], "highest_polar_longitudinal_frequency_cm-1": 292}, "measured": ["Measured on MgTe (β, wurtzite, P63mc): static permittivity 6.1.", "Measured on MgTe (phase not stated): zone-centre LO phonon 292 cm⁻¹ (300 K, Raman spectroscopy).", "Measured on MgTe (phase not stated): zone-centre TO phonon 235 cm⁻¹ (300 K, Raman spectroscopy)."], "ground_state": {"method": "r²SCAN+rVV10", "program": "dft", "energy_above_hull_meV_per_atom": 0, "magnetic_order": "none"}, "notes_on_the_results": {"notes": ["The ions' part of the static permittivity comes from the vibration at 242 cm⁻¹, whose kinetic energy is 84% Mg and 16% Te."]}, "run_times": {"this_property": ["r²SCAN+rVV10 finite-difference Γ-point phonons with their ground state (2 atoms, 5×5×5 k-mesh): 18 s on 4 vCPUs (AMD EPYC).", "r²SCAN DFPT permittivity and Born charges with their ground state (2 atoms, 5×5×5 k-mesh, 6×6×6 k-mesh for the field's response in a reduced basis): 33 s on 4 vCPUs (Intel Xeon).", "Together these used 3.4 vCPU-minutes."]}}